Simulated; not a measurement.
{"formula": "TmNiB4", "space_group": "Pbam", "property": "orbital make-up of the electronic states", "method": {"name": "r²SCAN, with Löwdin's projections of the states", "program": "our DFT code", "known_error": "In our tests on 61 crystals, our DFT code and VASP agreed within 0.05 eV on a centre and 1 point on a share nine times in ten, but another choice of orbitals often changes a share by 10 to 60% of itself, and typically moves a centre by 0.1 eV, or by 0.3 for an early metal's d and 0.7 for a metal's p."}, "notes": ["Our DFT code projects the states on free atoms' orbitals, made orthogonal by Löwdin's method, and our own script averages over energy, so counts and shares are approximate.", "A shell's centre is the mean energy of the middle 80% of its filled states, over all its element's atoms, and its marks are the means around their 10% and 90% points. Its count includes its share of the bonds, so a formally empty shell has one too.", "Energies are from the Fermi level, and states are counted down to −12 eV, or −17 for Tm 5d and B 2p. A shell may have gaps between its marks, so its centre is a mean and needn't be a level. Weight in a distant band can pull a mark far out, and the centre too.", "Densities of states are of both spins, and are converged to about 5%, except beside narrow peaks and in dips. Those at the Fermi level are averaged over about 0.1 eV, so beside a steep edge they take in its tail.", "The rest of the states lies in shells that aren't named, such as most elements' outer s, or in no orbital, as between the atoms. Most metals' empty p shells aren't projected on, so their neighbours' counts and shares take in part of that weight.", "The d shell of Tm is wide enough to take in part of the neighbours' states, so its weight in the filled states and at the Fermi level can be too high.", "The remaining notes are on the crystal's structure and ground state.", "A real form can lie above another if it is made at high pressure or temperature. DFT can also misrank two forms, as r²SCAN puts rutile above anatase, and hcp Co above bcc.", "Tm is calculated as trivalent, with its 4f electrons held in the core, so their moment and levels are left out. Its PAW file is pslibrary's, regenerated with an added f projector that was set by agreement with VASP."], "values": {"filled_shells": {"Tm 5d": {"electrons_per_atom": 2.1, "centre_eV": -4.58, "lower_mark_eV": -10.2, "upper_mark_eV": -1.0}, "Ni 3d": {"electrons_per_atom": 8.6, "centre_eV": -2.91, "lower_mark_eV": -4.9, "upper_mark_eV": -1.1}, "B 2p": {"electrons_per_atom": 2.5, "centre_eV": -4.8, "lower_mark_eV": -9.7, "upper_mark_eV": -1.6}}, "states_at_the_fermi_level_per_eV_per_atom": 0.29, "mean_states_per_eV_per_atom_in_ranges_from_the_fermi_level": {"−1.5 to 0 eV": 0.28, "−0.3 to 0 eV": 0.27, "0 to 0.3 eV": 0.33, "0 to 1.5 eV": 0.24}, "shares_at_the_fermi_level_percent": {"Ni 3d": 40, "B 2p": 37, "Tm 5d": 18, "the rest": 6}, "states_at_the_fermi_level_per_eV_per_atom_of_its_element": {"Tm 5d": 0.31, "Ni 3d": 0.68, "B 2p": 0.16}}, "structure": {"cell": {"a": 5.855, "b": 11.356, "c": 3.364}, "sites": [["Tm", "4g", 0.1271, 0.1502, 0], ["Ni", "4g", 0.1336, 0.4117, 0], ["B", "4h", 0.0217, 0.6914, 0.5], ["B", "4h", 0.1136, 0.5473, 0.5], ["B", "4h", 0.1373, 0.967, 0.5], ["B", "4h", 0.2148, 0.8148, 0.5]], "relaxed_in": "r²SCAN", "starting_structure": "a calculated one from the Materials Project"}, "ground_state": {"method": "r²SCAN", "program": "our DFT code", "energy_above_hull_meV_per_atom": 24, "magnetic_order_without_4f_moments": "none"}, "notes_on_the_results": {"notes": ["Within 1.5 eV of the Fermi level the density of states, per eV and atom and averaged over about 0.1 eV, is highest (0.40) at −0.90 eV. It stays above half of that from −1.18 to +0.78 eV. Within 1.5 eV of the Fermi level it is lowest (0.11) at +1.30 eV.", "The remaining notes are on the crystal's structure and ground state.", "The crystal lies 24 meV per atom above another structure of this formula, one built by analogy with a form of ErNiB₄, in space group I4/mmm."]}, "run_times": {"this_property": ["Our DFT code, r²SCAN single point with density of states (24 atoms, 198 k-points, 1,320-point k-mesh for the density of states): 47 s on 16 vCPUs (AMD EPYC)."]}}